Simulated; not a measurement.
{"formula": "Ag5SeF4", "space_group": "I4/m", "property": "plasma frequency and Fermi velocity", "method": {"name": "r²SCAN", "program": "The DFT code and BoltzTraP2 26.3.1", "known_error": "In our tests on 28 metals, its plasma frequencies missed the measured ones by 13% in the median and were mostly too high, most of all in the magnets Fe and FeSn, at 1.7 and 2.6 times the measured."}, "notes": ["BoltzTraP2 interpolated the bands from 181 irreducible k-points. The sums over the Fermi surface are at 300 K, without spin–orbit coupling. The plasma frequency is Drude's, unscreened. All electrons are taken to have one mean free path λ, which isn't calculated. Correlations that make electrons heavier are left out."], "structure": {"cell": {"a": 7.904, "c": 5.046}, "sites": [["Ag", "2a", 0, 0, 0], ["Ag", "8h", 0.1956, 0.3802, 0], ["Se", "2b", 0, 0, 0.5], ["F", "8h", 0.0849, 0.6784, 0]], "relaxed_in": "r²SCAN", "starting_structure": "a calculated one from the Alexandria database"}, "values": {"plasma_frequency_eV": 1.87, "rms_fermi_velocity_1e5_m_per_s": 2.07, "resistivity_times_mean_free_path_1e-16_ohm_m2": 30.6, "lowest_plasma_frequency_eV": 1.23, "highest_plasma_frequency_eV": 2.73, "resistivity_times_mean_free_path_along_best_axis_1e-16_ohm_m2": 14.7, "resistivity_times_mean_free_path_along_worst_axis_1e-16_ohm_m2": 67.0}, "ground_state": {"method": "r²SCAN", "program": "dft", "energy_above_hull_meV_per_atom": 17, "magnetic_order": "none"}, "notes_on_the_results": {"notes": ["The plasma frequency is 1.23 eV in the ab plane and 2.73 along c, with a root mean square of 1.87. On their own k-mesh, these sums have 0.49 states per eV and atom at the Fermi level.", "The resistivity times λ is 67.0 × 10⁻¹⁶ Ω m² in the ab plane and 14.7 along c, with a harmonic mean of 30.6."]}, "run_times": {"this_property": ["r²SCAN single point with band energies (10 atoms, 320 k-points, bands at 75 k-points): 18 s on 4 vCPUs (AMD EPYC).", "r²SCAN single point with band energies, 2 runs (10 atoms, 320 k-points): 10 s (bands at 181 k-points) and 15 s (bands at 320 k-points) on 16 vCPUs (AMD EPYC).", "BoltzTraP2, band interpolation and Boltzmann transport, 2 runs (10 atoms, 3 bands): 2 s (75 irreducible k-points) and 3 s (181 irreducible k-points) on 4 vCPUs (AMD EPYC).", "Together these used 8.2 vCPU-minutes."]}}